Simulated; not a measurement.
{"property": "binding of a point defect to a dislocation", "host": "ZnO", "host_structure": "wurtzite", "dislocation": "threading mixed (a+c) dislocation", "burgers_vector": "1/3⟨11-23⟩, 6.13 Å long", "line": "[0001]", "glide_plane": "{1-100}", "form": "a bonding from a further search", "defect": "interstitial H", "series": ["Interstitials at the threading mixed (a+c) dislocation in ZnO, by defect", "Interstitial H at the dislocations of ZnO, by dislocation"], "definition": "The defect's energy in the perfect crystal less that at its best place found at the core, each over the same cell without it, so that a positive value means attraction. The defect is defined by the atoms added and removed, and may take any shape. The main value has the Fermi level at the middle of each method's own gap, and on each side the charge that HSE06 makes stable there, among those found. The cores' own bands keep their filling.", "cell": "A periodic cell of 672 atoms, 10.4 Å long along the line, has two straight dislocations of opposite sign. Each lies 17 Å from the nearest other, and the cell was strained to cancel its mean stress, except along the line. One dislocation takes the defect.", "method": "Plane-wave PAW DFT in our DFT code, at 0 K, with no vibrations or spin–orbit coupling. Every run has a cutoff of 330 eV (the middle of its fade, and below the program's default for many elements) and Gaussian smearing of 0.01 eV. r²SCAN relaxed the structures, at its own lattice. The values in HSE06 and a dielectric-dependent r²SCAN hybrid (23.0% exact exchange, which is 1/ε∞ in r²SCAN) are single points on those. Each supercell's energy follows our DFT code's search for lower electronic states, magnetic ones included. The reference is a perfect supercell of 672 atoms with the same length along the line. Forces are under 0.02 eV/Å, at the k-point (¼, ¼, ¼). Charged cells have Kumagai and Oba's correction, with r²SCAN's static permittivity (a mean of 9.1), and the two cells are aligned by the potential at the atoms farthest from the cores. A charge counts only where our own test finds its carriers bound to the defect, and not spread through the cell or along a core. A carrier that only a hybrid's own relaxation would trap is missed.", "search": "At the core the learned potential PET-MAD made 96 relaxations, from unlike hollows and other places and from random leaps. At each charge of the main search another learned potential relaxed 76 starts. DFT relaxed 7 structures: the lowest of those, and at other charges its own lowest. The perfect crystal was searched likewise, with 10 in DFT.", "known_errors": "This kind of calculation missed its small check against measurements. In Si, r²SCAN binds neutral O 44% and neutral B 90% more strongly than measured, and neutral Au 53% more weakly, though measurements average over sites. A weaker check of sites, mostly against images of nitride alloys, passed with 9 of 10: in eight cases in GaN, AlN and diamond (four from one experiment) r²SCAN puts the solute on the observed side of the core, as its size alone would, and in GaN it picks the dislocation that gathers more Al, but not the one that gathers more Mg. Binding energies in other hosts, and the charge levels, are unchecked. In 15 repeats, a cell with 1.8 times the atoms changed r²SCAN's binding by 0.025 eV (3%) on average, and by up to 0.08 eV (20%) for a charged dopant in GaAs. In 5, a longer line changed it by 0.016 eV (1%) on average. In 29 random cases, two searches from different seeds, one twice as wide and neither with exchanges of atoms, gave main values within 0.05 eV in 25. For a vacancy and an interstitial in SiC they differed by 0.6 and 0.7 eV (19 and 66%). In 6 cases the energy at some charge differed by over 0.1 eV, so the other charges and the levels are less sure. On 67 bindings in 14 semiconductors, r²SCAN in VASP differed by 0.024 eV (2%) on average, and at most by 0.18 eV (43%), for Cu in InP. That leaves out five in which VASP ended in another spin state, and those in which it gave no value. In 58 tests of r²SCAN, PBEsol and RPBE on small cells, these settings gave forces within 0.5% of those at 600 eV with the default cores.", "charge": {"at_the_core": 1, "in_the_perfect_crystal": 1}, "binding_energy_eV": {"r²SCAN": 1.36, "HSE06": 1.43, "dielectric-dependent r²SCAN hybrid": 1.42}, "agreement": "All find attraction. They span 0.07 eV, or 5% of their mean size.", "by_charge": {"+3": {"r²SCAN at the core": "leaves holes in a band", "r²SCAN in the perfect crystal": "leaves holes in a band"}, "+1": {"r²SCAN at the core": "1 O at 0.98 Å, 0.0 μB", "r²SCAN in the perfect crystal": "1 O at 0.96 Å, 0.0 μB", "binding_eV": {"r²SCAN": 1.36, "HSE06": 1.43}}, "0": {"r²SCAN at the core": "leaves electrons in a band", "r²SCAN in the perfect crystal": "leaves electrons in a band"}, "−1": {"r²SCAN at the core": "not calculated", "r²SCAN in the perfect crystal": "leaves electrons in a band"}}, "charge_levels": {"about": "Transitions between the charges that count, in eV above the perfect crystal's valence edge, so with no shallow, hydrogen-like ones. HSE06 has only the charges that r²SCAN makes stable in or near its gap, at the core or in the crystal. The core's are given only within the window in which the clean core stays neutral, as judged by the clean array's bands and by opening or forming a bond to trap two carriers, with like trials of one. Here it's narrowed by a deeper trap, which separate runs found by relaxing a guest's charged form without the guest.", "r²SCAN": {"crystal's_gap": 1.26, "in_the_perfect_crystal": "none found", "window": [0.11, 1.19], "at_the_core": "none found", "binding_eV_with_the_Fermi_level_at_the_window's_ends": [1.36, 1.36]}, "HSE06": {"crystal's_gap": 2.54, "in_the_perfect_crystal": "none found", "window": [0.33, 2.45], "at_the_core": "none found", "binding_eV_with_the_Fermi_level_at_the_window's_ends": [1.43, 1.43]}}, "by_place": {"about": "r²SCAN's binding at each unlike place that it relaxed, with the charge +1 there and in the perfect crystal.", "columns": ["x from the core's middle (Å)", "y", "the clean site's volume (% over the crystal's)", "nearest atoms", "binding (eV)"], "rows": [[0.2, 2.4, -4.6, "1 O at 0.98 Å", 1.36], [-1.1, -0.5, -3.0, "1 O at 0.98 Å", 1.08], [0.0, -2.8, 1.5, "1 O at 0.97 Å", 0.91], [1.2, -4.8, 5.0, "1 O at 0.99 Å", 0.74]]}, "structures_in_r²SCAN": {"about": "Of the main states. Atoms are given in Å from the guest, with z along the line, and at the core y normal to {1-100}. The crystal's nearest neighbours are 1.97 Å apart. An interstitial's clean site is the six nearest atoms of the clean cell. A Löwdin charge depends on its basis, and suits only a comparison of the two places.", "clean_core": {"period_ang": 5.21, "in_5.21_ang_of_line": {"rings_of_3_4_5_or_7_atoms": {"4": 2}, "atoms_without_their_four_usual_neighbours": {"Zn bonded to 3 O": 1, "Zn bonded to 5 O": 1}}, "shortest_and_longest_bonds_ang": {"Zn–O": [1.88, 2.33]}, "least_and_greatest_bond_angle_deg": [82, 165]}, "at_the_core": {"ang_from_the_core's_middle": 2.4, "side": "the extra half-plane's (compressed)", "clean_site's_Voronoi_volume_percent_over_the_crystal's": -4.6, "electron's_potential_energy_at_the_clean_site_over_the_far_atoms'_eV": 0.04, "nearest_atoms": "1 O at 0.98 Å", "host_atoms_that_moved_over_0.3_bonds": 0, "Lowdin_charge_e": 0.34, "moment_added_to_the_cell_muB": 0.0, "charge_correction_eV": 0.05, "atoms": ["H 0.00 0.00 0.00", "O 0.02 0.88 -0.43", "O -0.68 -1.61 0.70", "Zn -0.78 -1.85 -1.28", "Zn -1.46 1.88 0.47", "Zn 1.82 1.76 -0.28", "Zn 0.32 0.64 -2.46", "O 0.98 -1.20 -2.03", "Zn 1.24 -1.83 1.35", "Zn -2.45 -0.93 1.23", "O 1.61 1.78 1.66", "Zn 0.27 1.07 2.77", "O -2.97 0.69 0.21", "O 2.85 -0.95 0.81", "Zn 2.78 -1.05 -1.17", "O -1.47 1.78 2.40", "O -2.43 -1.11 -2.00", "Zn -2.81 0.79 -1.76", "O -1.32 1.63 -2.80"]}, "in_the_perfect_crystal": {"nearest_atoms": "1 O at 0.96 Å", "host_atoms_that_moved_over_0.3_bonds": 1, "Lowdin_charge_e": 0.33, "moment_added_to_the_cell_muB": 0.0, "charge_correction_eV": 0.06, "atoms": ["H 0.00 0.00 0.00", "O 0.01 0.00 0.96", "Zn 0.01 0.00 -2.09", "Zn -1.72 1.00 1.45", "Zn 0.01 -2.00 1.45", "Zn 1.74 1.00 1.44", "O -1.64 0.95 -1.94", "O 0.01 -1.91 -1.94", "O 1.66 0.95 -1.94", "O -3.22 0.00 0.71", "O -1.61 2.79 0.71", "O -1.60 -2.80 0.71", "O 1.63 2.79 0.71", "O 1.62 -2.80 0.71", "O 3.24 0.00 0.71", "Zn -3.24 0.00 -1.27", "Zn -1.61 2.81 -1.27", "Zn -1.62 -2.82 -1.27", "Zn 1.63 2.81 -1.27", "Zn 1.64 -2.82 -1.27", "Zn 3.26 0.00 -1.27"]}}, "run_times": ["r²SCAN relaxation of the host alone in the dipole's cell, with a search for lower electronic states, in our DFT code (672 atoms): 1,126 s on 32 vCPUs (AMD EPYC).", "a search of a defect's sites and shapes, with the learned potential PET-MAD, 2 runs (672 atoms): 422 to 759 s each on 16 vCPUs (AMD EPYC, Intel Xeon).", "r²SCAN relaxation of the defect in the dipole's cell, with a search for lower electronic states, in our DFT code, 7 runs (673 atoms): 41 to 70 s each on one H100.", "relaxations with a learned potential, and not DFT, 8 runs (673 atoms): 14 to 50 s each on one shared H100.", "r²SCAN relaxation of the host after the guest has left, in the dipole's cell, with a search for lower electronic states, in our DFT code (672 atoms): 46 s on one H100.", "HSE06 single point of the defect in the dipole's cell, with a search for lower electronic states, in our DFT code (673 atoms): 87 s on one H100.", "HSE06 single point of the host alone in the dipole's cell, with a search for lower electronic states, in our DFT code (672 atoms): 87 s on one H100.", "r²SCAN relaxation of carriers that the clean core traps, in the dipole's cell, with a search for lower electronic states, in our DFT code, 6 runs (672 atoms): 1,038 to 6,710 s each on 32 vCPUs (AMD EPYC, Intel Xeon).", "dielectric-dependent r²SCAN hybrid single point of the defect in the dipole's cell, with a search for lower electronic states, in our DFT code (673 atoms): 108 s on one H100.", "dielectric-dependent r²SCAN hybrid single point of the host alone in the dipole's cell, with a search for lower electronic states, in our DFT code (672 atoms): 110 s on one H100.", "r²SCAN relaxation of the host alone in the perfect supercell, with a search for lower electronic states, in our DFT code (672 atoms): 620 s on 32 vCPUs (AMD EPYC).", "r²SCAN relaxation of the defect in the perfect supercell, with a search for lower electronic states, in our DFT code, 10 runs (673 atoms): 38 to 51 s each on one H100.", "HSE06 single point of the defect in the perfect supercell, with a search for lower electronic states, in our DFT code (673 atoms): 85 s on one H100.", "HSE06 single point of the host alone in the perfect supercell, with a search for lower electronic states, in our DFT code (672 atoms): 86 s on one H200.", "dielectric-dependent r²SCAN hybrid single point of the defect in the perfect supercell, with a search for lower electronic states, in our DFT code (673 atoms): 108 s on one H100.", "dielectric-dependent r²SCAN hybrid single point of the host alone in the perfect supercell, with a search for lower electronic states, in our DFT code (672 atoms): 106 s on one H200."]}